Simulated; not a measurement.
{"formula": "CsLu7Se11", "space_group": "Cmce", "property": "relaxed structure and ground state", "method": {"name": "SCAN", "program": "VASP 6.6.1", "in_general": "The crystal is relaxed with density functional theory in VASP, a plane-wave PAW code, using SCAN, a meta-GGA functional, with spin. DFT starts from a learned potential's guess (PET-MAD or PET-OMat) where that lies near the starting structure, and from the starting structure too where the guess goes far. A few collinear magnetic orders are tried wherever a moment survives, and the relaxation keeps the starting symmetry unless such an order lowers it. All this is at 0 K, for perfectly ordered crystals, without zero-point energy, spin–orbit coupling, a Hubbard U or long-range dispersion forces. VASP gives the energies, forces and stresses, and our own optimiser moves the atoms and the cell, with the stress corrected for the finite cutoff."}, "structure": {"cell": {"a": 15.876, "b": 13.834, "c": 19.488}, "sites": [["Cs", "8f", 0, 0.0865, 0.0951], ["Lu", "8c", 0.25, 0.25, 0], ["Lu", "8d", 0.3755, 0, 0], ["Lu", "8f", 0, 0.0943, 0.6751], ["Lu", "16g", 0.1269, 0.1747, 0.3282], ["Lu", "16g", 0.2462, 0.0814, 0.8403], ["Se", "8e", 0.25, 0.26, 0.25], ["Se", "8f", 0, 0.0757, 0.4107], ["Se", "8f", 0, 0.2394, 0.2474], ["Se", "16g", 0.1249, 0.1631, 0.5821], ["Se", "16g", 0.1277, 0.1706, 0.917], ["Se", "16g", 0.1288, 0.0015, 0.7464], ["Se", "16g", 0.2457, 0.0857, 0.4173]], "relaxed_in": "SCAN", "starting_structure": "a measured one from the Crystallography Open Database", "before_relaxation": {"space_group": "Cmce", "cell": {"a": 15.849, "b": 13.858, "c": 19.509}, "sites": [["Cs", "8f", 0, 0.0869, 0.0931], ["Lu", "8c", 0.25, 0.25, 0], ["Lu", "8d", 0.3752, 0, 0], ["Lu", "8f", 0, 0.0953, 0.6754], ["Lu", "16g", 0.1266, 0.1742, 0.3281], ["Lu", "16g", 0.2456, 0.0816, 0.8405], ["Se", "8e", 0.25, 0.2606, 0.25], ["Se", "8f", 0, 0.0756, 0.4104], ["Se", "8f", 0, 0.237, 0.2459], ["Se", "16g", 0.1244, 0.1634, 0.5818], ["Se", "16g", 0.1264, 0.1703, 0.9175], ["Se", "16g", 0.1288, 0.0015, 0.7468], ["Se", "16g", 0.2468, 0.0861, 0.417]]}}, "values": {"volume_Å3_per_atom": 28.16, "density_g_per_cm3": 6.91, "formation_energy_eV_per_atom": -2.012, "band_gap_eV": 1.81, "least_direct_gap_eV": 1.92, "magnetic_order": "none"}, "measured": ["Measured at an unlisted temperature: a = 15.849 Å, b = 13.858 Å and c = 19.509 Å (Lin et al., Inorganic Chemistry, 2012; COD 4328907). The relaxed volume is 0.1% smaller. In the measured cell, the relaxed fractional coordinates put every atom within 0.05 Å of its measured place."], "notes_on_the_results": {"notes": ["Relaxed CsLu₇Se₁₁: space group Cmce, 76 atoms in the primitive cell, 28.16 Å³ per atom, 6.91 g/cm³", "Neighbours: Cs has 11 Se at 3.64 to 4.19 Å. Lu1, Lu2, Lu3 and Lu4 have 6 Se at 2.70 to 2.92 Å [LuSe₆ octahedron, angles 83 to 98°]. Lu5 has 6 Se at 2.70 to 2.84 Å and 1 Lu at 3.52 Å [LuSe₆ octahedron, angles 85 to 97°]. Se1 has 4 Lu (2 at 2.75 and 2 at 2.81 Å). Se2 has 5 Lu (2 at 2.83, 1 at 2.88 and 2 at 2.92 Å). Se3 has 3 Lu (1 at 2.70 and 2 at 2.71 Å) and 1 Cs at 3.64 Å. Se4 and Se6 have 4 Lu at 2.77 to 2.85 Å and 1 Cs at 3.90 to 4.00 Å. Se5 has 3 Lu (1 at 2.70, 1 at 2.75 and 1 at 2.76 Å) and 2 Cs at 4.10 and 4.19 Å. Se7 has 4 Lu at 2.76 to 2.84 Å and 1 Cs at 4.04 Å.", "Formation energy: −2.012 eV per atom, from bcc Cs (space group Im-3m), hcp Lu (space group P6_3/mmc, ferromagnetic in SCAN, unlike the real metal) and trigonal Se (space group P3_121).", "Magnetism: no moments survive from a start with parallel spins.", "Band gap (SCAN): 1.81 eV, indirect, from Γ to the zone-boundary point k = (1, 0, 0). The least direct gap is 1.92 eV, at the zone-boundary point k = (1, 0, 0). Here k is in the reciprocal axes of the conventional cell."]}, "run_times": {"this_calculation": ["The learned potential PET-MAD, first guess at the structure, which DFT may not use (76 atoms): 16 s on 4 vCPUs (AMD EPYC).", "VASP, SCAN single point (76 atoms, 4 k-points, spin-polarised, light settings): 73 min on 16 vCPUs (AMD EPYC).", "VASP, SCAN single point (76 atoms, 16 k-points): 2.3 h on 32 vCPUs (Intel Xeon).", "The learned potential PET-OMat, finite-difference Hessian to precondition DFT's relaxation (76 atoms): 23 s on 4 vCPUs (AMD EPYC).", "VASP, SCAN relaxation (76 atoms, 4 k-points, 5 steps): 3.0 h on 32 vCPUs (AMD EPYC).", "VASP, SCAN single point with band energies (76 atoms, 8 k-points, bands at 20 k-points): 2.6 h on 32 vCPUs (Intel Xeon).", "Together these used 271 vCPU-hours."]}}